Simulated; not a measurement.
{"formula": "Rb2BeO2", "space_group": "C2/m", "property": "band gap under pressure", "method": {"name": "r²SCAN, from cells of slightly less and more volume with the shape and atoms relaxed, at 0 K", "program": "dft", "known_error": "In our tests of r²SCAN on nine mostly stiff crystals without moments, the gap's dE/d ln V was on average 1.0 eV from the measured one and its dE/dP 7 meV per GPa, though a soft crystal's error per GPa can be many times that."}, "notes": ["The remaining notes are on the crystal's structure and ground state.", "The gap in r²SCAN is typically 20 to 30% too narrow, by our tests."], "caution": "Some of these results are doubtful; see the notes after them.", "values": {"gap_slope_with_pressure_meV_per_GPa": 148, "gap_slope_with_log_volume_eV": -3.58, "least_direct_gap_slope_with_log_volume_eV": -3.88, "hydrostatic_bulk_modulus_GPa": 24.3}, "structure": {"cell": {"a": 11.849, "b": 5.505, "c": 8.414, "beta": 133.51}, "sites": [["Rb", "4i", 0.1226, 0, 0.4498], ["Rb", "4i", 0.279, 0, 0.1856], ["Be", "4i", 0.4705, 0, 0.8543], ["O", "4i", 0.3618, 0, 0.9046], ["O", "4i", 0.4227, 0, 0.6369]], "relaxed_in": "r²SCAN", "starting_structure": "a calculated one from the Open Quantum Materials Database"}, "ground_state": {"method": "r²SCAN", "program": "dft", "energy_above_hull_meV_per_atom": 13, "band_gap_eV": 2.69, "magnetic_order": "none"}, "notes_on_the_results": {"notes": ["With 2% less and more volume (steps of 0.02 in ln V), and the shape and atoms relaxed, the pressure changes by +0.50 and −0.47 GPa, which is a bulk modulus of 24.3 GPa. Each 1% of volume changes a by 0.50%, b by 0.16% and c by 0.18%, and the angles too.", "The r²SCAN gap changes by +74 meV when squeezed and by −70 meV when stretched, so dE/d ln V is −3.58 eV and dE/dP is 147.5 meV per GPa.", "The least direct gap changes by +79 meV when squeezed and by −76 meV when stretched, so its dE/d ln V is −3.88 eV and its dE/dP is 159.8 meV per GPa.", "In this method a strain lowers the structure's energy, so it is mechanically unstable, and these results are for it with its symmetry kept.", "The remaining notes are on the crystal's structure and ground state.", "The crystal lies 13 meV per atom above another structure of this formula, one built by analogy with a form of K₂BeO₂, in space group P2_1/c."]}, "run_times": {"this_property": ["r²SCAN relaxation in a fixed cell, 9 runs (10 atoms, 245 k-points): from 9 s (3 steps) to 19 s (5 steps) on 16 vCPUs (Intel Xeon), summing to 2.0 min.", "r²SCAN single point with band energies, 3 runs (10 atoms, 45 k-points, bands at 47 k-points): 14 to 15 s each on 4 vCPUs (Intel Xeon), summing to 43 s.", "Together these used 35 vCPU-minutes."]}}